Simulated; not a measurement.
{"formula": "ZnIn2SnO6", "space_group": "R3", "property": "spin–orbit splittings at the band edges", "method": {"name": "r²SCAN with spin–orbit coupling", "program": "dft", "known_error": "In our tests on 11 semiconductors with no atom heavier than tellurium, r²SCAN's split-off energies were typically 5% under the measured ones (in Carrier and Wei, arXiv:cond-mat/0403409), while its gaps are usually too narrow, and its spin splittings have had only one test against measurement (Sakano et al., arXiv:1205.3005)."}, "notes": ["The bands, and so the gap, were made self-consistent with spin–orbit coupling, with no atom moved.", "Coordinates of k are in the reciprocal axes of the conventional cell.", "The remaining notes are on the crystal's structure and ground state.", "The gap of an oxide of Zn, Cd, In or tetravalent Sn in r²SCAN is often half the real one."], "values": {"r²SCAN_gap_without_the_coupling_eV": 1.89, "r²SCAN_gap_with_the_coupling_eV": 1.89, "valence_top_at": "near k = (0, 0, 0.62)", "conduction_bottom_at": "Γ", "valence_spin_splitting_meV": 6, "conduction_spin_splitting_meV": 0, "conduction_spin_splitting_coefficient_α_eV_Å": "under 0.05"}, "structure": {"cell": {"a": 5.398, "c": 14.326}, "sites": [["Zn", "3a", 0, 0, 0], ["In", "3a", 0, 0, 0.2199], ["In", "3a", 0, 0, 0.7235], ["Sn", "3a", 0, 0, 0.5121], ["O", "9b", 0.012, 0.7118, 0.6112], ["O", "9b", 0.0198, 0.3137, 0.1135]], "relaxed_in": "r²SCAN", "starting_structure": "a calculated one from the Alexandria database"}, "ground_state": {"method": "r²SCAN", "program": "dft", "energy_above_hull_meV_per_atom": 40, "magnetic_order": "none"}, "notes_on_the_results": {"notes": ["Without the coupling, neither edge is a threefold level that lies clear of the other bands, so no split-off energy is given.", "Spins at the valence edge: the band's two branches lie 5.8 meV apart. The edge is a valley away from the k-points at which time reversal makes them meet, so it has no linear coefficient. Of such points the band comes nearest to the edge at Γ, 60 meV lower, near which its branches part by 2αk, with α of 0.22 eV Å along [0 0 1] and next to nothing across it.", "Spins at the conduction edge: the band's two branches lie within 1 meV of each other. Near Γ they have no splitting that is linear in k, or one with a coefficient under 0.05 eV Å."]}, "run_times": {"this_property": ["r²SCAN+SOC single point with band energies (10 atoms, 98 k-points, with a search for the band edges over many further k-points): 15 s on 16 vCPUs (AMD EPYC)."]}}